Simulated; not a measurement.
{"formula": "C8H20N2O4", "space_group": "P-1", "property": "refractive index and optical absorption", "method": {"name": "r²SCAN+rVV10 by independent particles, moved to HSE06's gap, without excitons, local fields, phonons or spin–orbit coupling", "program": "dft", "known_error": "In our tests on three crystals of molecules or rare-gas atoms the refractive index was 6 to 9% too high, partly because their relaxed cells are denser than the measured ones."}, "notes": ["Local fields, which are strong in a molecule or a molecular ion, would lower the index most along its bonds, and can halve the birefringence, though they hardly changed a carbonate's.", "The onsets rest on HSE06's gap, which is too narrow in such crystals, and leave out excitons, which lower a real edge and so take back much of that error, or reverse it. In our two tests, that gap lay 0.3 and 0.4 eV above the measured edge of absorption.", "Coordinates of k are in the reciprocal axes of the conventional cell.", "The remaining notes are on the crystal's structure and ground state.", "In a crystal of molecules, the gap in r²SCAN+rVV10 was typically 35 to 45% narrower than by G₀W₀ in our tests."], "caution": "Some of these results are doubtful; see the notes after them.", "structure": {"cell": {"a": 7.145, "b": 8.961, "c": 9.196, "alpha": 103.2, "beta": 106.75, "gamma": 94.55}, "sites": [["C", "2i", -0.0054, 0.205, 0.0939], ["C", "2i", 0.0439, 0.5157, 0.8073], ["C", "2i", 0.0958, 0.3652, 0.1975], ["C", "2i", 0.3076, 0.7496, 0.5936], ["C", "2i", 0.4281, 0.2285, 0.9638], ["C", "2i", 0.4276, 0.294, 0.7115], ["C", "2i", 0.4497, 0.9056, 0.6708], ["C", "2i", 0.4767, 0.1792, 0.8107], ["H", "2i", 0.0326, 0.6013, 0.2578], ["H", "2i", 0.0514, 0.7929, 0.0294], ["H", "2i", 0.0623, 0.8716, 0.4032], ["H", "2i", 0.0691, 0.3179, 0.403], ["H", "2i", 0.117, 0.5157, 0.9293], ["H", "2i", 0.0944, 0.1197, 0.1073], ["H", "2i", 0.1358, 0.8325, 0.8762], ["H", "2i", 0.1585, 0.5449, 0.7567], ["H", "2i", 0.151, 0.9715, 0.3149], ["H", "2i", 0.2221, 0.4023, 0.1626], ["H", "2i", 0.2158, 0.0107, 0.6989], ["H", "2i", 0.2564, 0.462, 0.4405], ["H", "2i", 0.2804, 0.2772, 0.3659], ["H", "2i", 0.2706, 0.2361, 0.9373], ["H", "2i", 0.2689, 0.2983, 0.6771], ["H", "2i", 0.367, 0.8322, 0.1644], ["H", "2i", 0.462, 0.145, 0.0339], ["H", "2i", 0.4706, 0.2614, 0.6055], ["H", "2i", 0.4955, 0.5893, 0.222], ["H", "2i", 0.4866, 0.6584, 0.9659], ["O", "2i", 0.0279, 0.9138, 0.3117], ["O", "2i", 0.1259, 0.7576, 0.5451], ["O", "2i", 0.3713, 0.0894, 0.3153], ["O", "2i", 0.3878, 0.6309, 0.5873], ["N", "2i", 0.1816, 0.3558, 0.3632], ["N", "2i", 0.3666, 0.0251, 0.7226]], "relaxed_in": "r²SCAN+rVV10", "starting_structure": "a measured one from the Crystallography Open Database"}, "values": {"refractive_index_at_long_wavelengths": 1.56, "electronic_permittivity": 2.42, "refractive_index_at_589_nm": 1.57, "refractive_index_at_589_nm_by_polarisation": {"at 10° from c": 1.5, "at 50° from b": 1.56, "at 37° from a": 1.64}, "birefringence_at_long_wavelengths": 0.126, "birefringence_at_589_nm": 0.137, "abbe_number": 58, "onset_of_direct_absorption_at_1_per_μm_eV": 5.55, "onset_above_band_gap_eV": 0.07, "onset_of_direct_absorption_at_10_per_μm_eV": 6.02, "direct_absorption_at_589_nm_per_μm": 0, "efficiency_of_an_ideal_solar_cell_0.5_μm_thick_by_direct_absorption_percent": 0.0}, "ground_state": {"method": "r²SCAN+rVV10", "program": "dft", "energy_above_hull_meV_per_atom": 68, "magnetic_order": "none"}, "notes_on_the_results": {"notes": ["Every transition is moved up by 1.31 eV, which makes the least direct gap 5.49 eV, as in HSE06. That is also its band gap, to within 0.02 eV.", "The transition across r²SCAN+rVV10's least direct gap, at the zone-boundary point k = (0.5, 0.5, −0.5), is forbidden or nearly so: its Kane energy 2|p|²/m is under 0.01 eV. No transition at that point up to 3.0 eV higher has a mean Kane energy of 1 eV.", "Some polarisation reaches 1 per μm at 5.53 eV, but from 5.67 to 5.86 eV none does, and only at 7.69 eV do they all. The first polarisation lies at 49° from b and the last at 11° from c, 69° apart. In between, the strongest absorption falls back to 0.00 per μm, at 5.79 eV.", "Up to 12 eV, the mean ε₂, smoothed by 0.1 eV, has peaks of 1.3 at 6.1 eV, 1.5 at 6.6 eV and 1.7 at 9.4 eV.", "A weaker band lies below the main absorption, and the onset at 1 per μm may be either's.", "The remaining notes are on the crystal's structure and ground state.", "Its volume ends 5% smaller than in the measured structure from which it began. The calculation leaves out thermal and zero-point expansion."]}, "run_times": {"this_property": ["HSE06 single point with band energies (68 atoms, 12 k-points, bands at 7 k-points): 39 s on 16 vCPUs (Intel Xeon).", "r²SCAN+rVV10 single point with independent-particle optics (68 atoms, 36 k-points, 231 bands, k·p interpolation between the k-points): 23 s on 16 vCPUs (AMD EPYC).", "r²SCAN+rVV10 single point with independent-particle optics (68 atoms, 36 k-points, 1 k-point for the optics, 96 empty bands): 39 s on 16 vCPUs (Intel Xeon).", "Together these used 27 vCPU-minutes."]}}